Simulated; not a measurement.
{"formula": "Pt5TlP", "space_group": "P4/mmm", "property": "Bader charges", "method": {"name": "r²SCAN, with Bader's analysis of the density", "program": "our DFT code", "known_error": "In our tests on over 100 crystals, our DFT code's and VASP's mean charges of an element differed by 0.01 e in the median, and by about 0.3 e at most, in perchlorates, where our DFT code's match a calculation with all the electrons."}, "notes": ["Sites are numbered by element in the order of the structure's list, and are given only where an element's atoms differ by 0.05 e or more.", "A Bader charge is not an oxidation state: in a salt it's usually smaller, and in an alloy it also counts how the atoms share the space.", "Our own script averages the atoms' charges, and gives any maximum of the density on a bond between two like atoms of a non-metal or metalloid to those atoms.", "Electrons between the atoms, as in an electride, count as an atom's unless the density has a maximum there.", "The values leave out spin–orbit coupling."], "values": {"mean_charges_e": {"Pt": -0.21, "Tl": 0.72, "P": 0.36}, "charges_of_unlike_sites_e": {"Pt1": -0.35, "Pt2": -0.18}, "mean_basin_volumes_Å3": {"Pt": 17.3, "Tl": 15.7, "P": 10.7}}, "structure": {"cell": {"a": 3.971, "c": 7.153}, "sites": [["Pt", "1a", 0, 0, 0], ["Pt", "4i", 0, 0.5, 0.3032], ["Tl", "1c", 0.5, 0.5, 0], ["P", "1b", 0, 0, 0.5]], "relaxed_in": "r²SCAN", "starting_structure": "a calculated one from the Materials Project"}, "ground_state": {"method": "r²SCAN", "program": "our DFT code", "energy_above_hull_meV_per_atom": 0, "magnetic_order": "none"}, "run_times": {"this_property": ["Our DFT code, r²SCAN single point with Bader charges (7 atoms, 810 k-points): 22 s on 4 vCPUs (AMD EPYC)."]}}